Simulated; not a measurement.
{"formula": "BaSrSi4O4N4", "space_group": "P1", "property": "spin–orbit splittings at the band edges", "method": {"name": "r²SCAN with spin–orbit coupling", "program": "dft", "known_error": "In our tests on 11 semiconductors with no atom heavier than tellurium, r²SCAN's split-off energies were typically 5% under the measured ones (in Carrier and Wei, arXiv:cond-mat/0403409), while its gaps are usually too narrow, and its spin splittings have had only one test against measurement (Sakano et al., arXiv:1205.3005)."}, "notes": ["The bands, and so the gap, were made self-consistent with spin–orbit coupling, with no atom moved.", "The remaining notes are on the crystal's structure and ground state.", "The gap in r²SCAN is typically 20 to 30% too narrow, by our tests."], "caution": "The crystal's structure or ground state is in some doubt; see the notes after the results.", "values": {"r²SCAN_gap_without_the_coupling_eV": 4.91, "r²SCAN_gap_with_the_coupling_eV": 4.91, "valence_top_at": "Γ", "conduction_bottom_at": "Γ", "valence_spin_splitting_meV": 0, "valence_spin_splitting_coefficient_α_eV_Å": "under 0.05", "conduction_spin_splitting_meV": 0, "conduction_spin_splitting_coefficient_α_eV_Å": "under 0.05"}, "structure": {"cell": {"a": 7.283, "b": 7.281, "c": 7.294, "alpha": 80.98, "beta": 81.03, "gamma": 82.16}, "sites": [["Ba", "1a", 0, 0, 0], ["Ba", "1a", 0.0081, 0.526, 0.8889], ["Sr", "1a", 0.4782, 0.4914, 1.0126], ["Sr", "1a", 0.5345, 1.0339, 0.8734], ["Si", "1a", 0.0693, 0.6303, 0.3527], ["Si", "1a", 0.1617, 0.2331, 0.3441], ["Si", "1a", 0.2897, 0.8587, 0.5498], ["Si", "1a", 0.3885, 0.4518, 0.5448], ["Si", "1a", 0.5637, 1.132, 0.3441], ["Si", "1a", 0.66, 0.7304, 0.3351], ["Si", "1a", 0.7842, 0.3558, 0.5467], ["Si", "1a", 0.8862, 0.9523, 0.5334], ["O", "1a", 0.1688, 0.6596, 0.139], ["O", "1a", 0.1863, 0.2227, 0.1225], ["O", "1a", 0.3134, 0.8455, 0.7685], ["O", "1a", 0.3607, 0.3574, 0.7606], ["O", "1a", 0.6469, 0.1699, 0.1257], ["O", "1a", 0.6762, 0.7088, 0.1154], ["O", "1a", 0.7935, 0.3254, 0.7691], ["O", "1a", 0.8452, 0.8632, 0.7496], ["N", "1a", -0.0079, 0.4109, 0.4105], ["N", "1a", 0.1082, 1.0255, 0.4835], ["N", "1a", 0.2238, 0.6466, 0.5089], ["N", "1a", 0.371, 0.2941, 0.3934], ["N", "1a", 0.4919, 0.91, 0.4003], ["N", "1a", 0.6081, 0.5276, 0.4828], ["N", "1a", 0.7266, 0.1476, 0.4898], ["N", "1a", 0.8725, 0.7932, 0.3818]], "relaxed_in": "r²SCAN", "starting_structure": "a calculated one from the Materials Project"}, "ground_state": {"method": "r²SCAN", "program": "dft", "energy_above_hull_meV_per_atom": 2, "magnetic_order": "none"}, "notes_on_the_results": {"notes": ["Without the coupling, neither edge is a threefold level that lies clear of the other bands, so no split-off energy is given.", "Spins at the valence edge: the band's two branches lie within 1 meV of each other. Near Γ they have no splitting that is linear in k, or one with a coefficient under 0.05 eV Å. The fit gives about 0.019, which is too small to be resolved here.", "Spins at the conduction edge: the band's two branches lie within 1 meV of each other. Near Γ they have no splitting that is linear in k, or one with a coefficient under 0.05 eV Å. The fit gives about 0.006, which is too small to be resolved here.", "The remaining notes are on the crystal's structure and ground state.", "The crystal's relaxation moved far from the starting structure."]}, "run_times": {"this_property": ["r²SCAN+SOC single point with band energies (28 atoms, 36 k-points, with a search for the band edges over many further k-points): 2.2 min on 16 vCPUs (AMD EPYC)."]}}